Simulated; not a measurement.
{"formula": "HgCd4Te5", "space_group": "R3m", "property": "Raman spectrum", "method": {"name": "harmonic modes at Γ, from force constants by displacements in r²SCAN+rVV10, and Born charges and Raman tensors by perturbation theory in r²SCAN, with Placzek's formula for a powder's areas at 532 nm and 300 K, off resonance", "program": "The DFT code, with our own scripts for the modes, their symmetries and their areas", "known_error": "In our tests on 40 insulators, half of 110 measured Raman lines were met within 1.4%, and nine in ten within 7%."}, "notes": ["Strongest means of largest area. Widths aren't calculated, and a narrow line may stand taller.", "Only a few kinds of bond are examined in naming a mode's motion, so it may also stretch others.", "Polar modes are given at their transverse frequencies, with only the Raman area that is scattered within about 15 cm⁻¹ of those. Their longitudinal and oblique waves scatter at other frequencies, and are left out of the lines, the total and the shares.", "Stability away from Γ wasn't calculated.", "The values leave out spin–orbit coupling.", "The remaining notes are on the crystal's structure and ground state.", "The ground state's two gaps alone don't show whether spin–orbit coupling has inverted the bands.", "Without spin–orbit coupling, a narrow gap in r²SCAN+rVV10 of a compound of Sb, Te, Hg or Tl can be too wide as well as too narrow.", "With spin–orbit coupling a gap in r²SCAN+rVV10 is usually too narrow, unless the bands are inverted, so it needn't be nearer the real one than the gap without."], "caution": "Some of these results are doubtful; see the notes after them.", "structure": {"cell": {"a": 4.61, "c": 56.435}, "sites": [["Hg", "3a", 0, 0, 0], ["Cd", "3a", 0, 0, 0.2], ["Cd", "3a", 0, 0, 0.3999], ["Cd", "3a", 0, 0, 0.5999], ["Cd", "3a", 0, 0, 0.8], ["Te", "3a", 0, 0, 0.0501], ["Te", "3a", 0, 0, 0.25], ["Te", "3a", 0, 0, 0.45], ["Te", "3a", 0, 0, 0.6499], ["Te", "3a", 0, 0, 0.85]], "relaxed_in": "r²SCAN+rVV10", "starting_structure": "a calculated one from the Alexandria database"}, "values": {"lines_allowed_by_symmetry": 18, "strongest_line_cm-1": null, "strongest_line_percent_of_area": null, "strongest_line_efficiency_1e-9_per_cm_per_sr": null, "total_efficiency_1e-9_per_cm_per_sr": null, "lines": [{"frequency_cm-1": 17, "symmetry": "E", "area_percent_of_strongest": null, "kinetic_energy_and_motion": "Hg 47%, Te 37%, Cd 16%"}, {"frequency_cm-1": 20, "symmetry": "E", "area_percent_of_strongest": null, "kinetic_energy_and_motion": "Te 50%, Cd 50%"}, {"frequency_cm-1": 24, "symmetry": "E", "area_percent_of_strongest": null, "kinetic_energy_and_motion": "Cd 48%, Te 46%"}, {"frequency_cm-1": 26, "symmetry": "E", "area_percent_of_strongest": null, "kinetic_energy_and_motion": "Cd 53%, Te 47%"}, {"frequency_cm-1": 53, "symmetry": "A1", "area_percent_of_strongest": null, "kinetic_energy_and_motion": "Te 40%, Hg 36%, Cd 24%"}, {"frequency_cm-1": 59, "symmetry": "A1", "area_percent_of_strongest": null, "kinetic_energy_and_motion": "Te 51%, Cd 49%"}, {"frequency_cm-1": 90, "symmetry": "A1", "area_percent_of_strongest": null, "kinetic_energy_and_motion": "Cd 40%, Te 32%, Hg 28%"}, {"frequency_cm-1": 100, "symmetry": "A1", "area_percent_of_strongest": null, "kinetic_energy_and_motion": "Cd 59%, Te 41%"}, {"frequency_cm-1": 114, "symmetry": "E", "area_percent_of_strongest": null, "kinetic_energy_and_motion": "Te 67%, Hg 31%; stretches Hg–Te"}, {"frequency_cm-1": 130, "symmetry": "A1", "area_percent_of_strongest": null, "kinetic_energy_and_motion": "Te 67%, Cd 18%; stretches Hg–Te and Cd–Te"}, {"frequency_cm-1": 141, "symmetry": "E", "area_percent_of_strongest": null, "kinetic_energy_and_motion": "Cd 52%, Te 48%; stretches Cd–Te"}, {"frequency_cm-1": 142, "symmetry": "E", "area_percent_of_strongest": null, "kinetic_energy_and_motion": "Cd 50%, Te 50%; stretches Cd–Te"}, {"frequency_cm-1": 144, "symmetry": "E", "area_percent_of_strongest": null, "kinetic_energy_and_motion": "Te 52%, Cd 48%; stretches Cd–Te"}, {"frequency_cm-1": 144, "symmetry": "E", "area_percent_of_strongest": null, "kinetic_energy_and_motion": "Te 52%, Cd 48%; stretches Cd–Te"}, {"frequency_cm-1": 144, "symmetry": "A1", "area_percent_of_strongest": null, "kinetic_energy_and_motion": "Te 60%, Cd 36%; stretches Cd–Te"}, {"frequency_cm-1": 149, "symmetry": "A1", "area_percent_of_strongest": null, "kinetic_energy_and_motion": "Te 59%, Cd 41%; stretches Cd–Te"}, {"frequency_cm-1": 156, "symmetry": "A1", "area_percent_of_strongest": null, "kinetic_energy_and_motion": "Te 51%, Cd 48%; stretches Cd–Te"}, {"frequency_cm-1": 160, "symmetry": "A1", "area_percent_of_strongest": null, "kinetic_energy_and_motion": "Cd 51%, Te 49%; stretches Cd–Te"}], "optical_modes_by_where_symmetry_allows_them": {"Raman and infrared": "9A1 + 9E"}, "mean_electronic_permittivity": 8.69}, "ground_state": {"method": "r²SCAN+rVV10", "program": "dft", "energy_above_hull_meV_per_atom": 2, "magnetic_order": "none"}, "notes_on_the_results": {"notes": ["In r²SCAN+rVV10 the least direct gap is only 0.62 eV, under our limit of 0.7 eV, below which a response of third order depends strongly on the gap, and may not be converged. So the lines' areas are unsettled, and nothing that rests on them counts as a value.", "Its lines under 50 cm⁻¹ aren't counted among the strongest, in the shares or in the efficiencies. They lie close to the laser's own line, and their areas go nearly as the inverse square of an unsure frequency. As calculated, and in percent of the strongest line above 50 cm⁻¹, those areas are 89 at 17, 8 at 20, 29 at 24 and 1 at 26 cm⁻¹.", "By the unsettled areas, the line of largest area above 50 cm⁻¹, at 90 cm⁻¹ and of symmetry A1, has an efficiency of 786 × 10⁻⁹ per cm and steradian, and 38% of the area of all the transverse lines above 50 cm⁻¹. Together, they have 2067 × 10⁻⁹ per cm and steradian.", "In the vibration at 90 cm⁻¹, with the largest move of an atom taken as 0.1 Å, the first-order changes of length include −0.05 to +0.06 Å for Cd–Te (2.82 to 2.83 Å long) and −0.06 to +0.09 Å for Hg–Te (2.83 Å long).", "For the three strongest lines above 50 cm⁻¹ by the unsettled areas, the sites with at least 15% of the kinetic energy are: Hg (28%) and Cd2 (16%) in the A1 line at 90 cm⁻¹; Hg (36%) and Te5 (17%) in the A1 line at 53 cm⁻¹; Te1 (52%) in the A1 line at 130 cm⁻¹. An element's sites are numbered in the structure's order.", "With a least direct gap of only 0.62 eV in r²SCAN+rVV10, the Raman strengths are rough, and in our test a gap of 1.2 eV gave ZnO the wrong strongest line. They grow fast as a gap narrows, so any error in the gap shows in them, and a laser of 2.33 eV that is near the real gap, or above it, gives other strengths, by resonance.", "The lowest frequency is too near zero to tell whether the crystal would distort, since for such a vibration a real one under 20 cm⁻¹ can't be told from an imaginary one."]}, "run_times": {"this_property": ["r²SCAN+rVV10 finite-difference Γ-point phonons with their ground state (10 atoms, 128 k-points): 2.5 min on 16 vCPUs (AMD EPYC).", "r²SCAN DFPT permittivity and Born charges with their ground state (10 atoms, 128 k-points, further k-points of its own for the field's response): 1.7 min on 16 vCPUs (AMD EPYC).", "r²SCAN DFPT Raman tensors and χ⁽²⁾ with their ground state (10 atoms, 25 k-points, 200-point k-mesh for the density and further k-points of its own for the field's response): 30 min on 16 vCPUs (AMD EPYC).", "Together these used 9.0 vCPU-hours."]}}